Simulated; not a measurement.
{"formula": "RaMnF6", "space_group": "R-3m", "property": "band gap", "method": {"name": "HSE06, without phonons or spin–orbit coupling, but for the values that name the coupling", "program": "dft", "known_error": "In our tests on 44 magnetic insulators of 3d metals, HSE06 missed the measured gap, mostly an edge of absorption, by 0.7 eV on average, and was usually too wide."}, "notes": ["Excitations within a partly filled d shell can absorb light far below this gap.", "That is with the moments along c, and is only an estimate, since a magnet's band edges may be other states in the two methods.", "Coordinates of k are in the reciprocal axes of the conventional cell.", "The remaining notes are on the crystal's structure and ground state.", "Nearly all the compounds of Ra from which the hull is built are copies of like elements' compounds, so a missing competing phase is likelier than usual.", "r²SCAN+U can choose the wrong magnetic order, or give one to a crystal that really has none."], "caution": "The crystal's structure or ground state is in some doubt; see the notes after the results.", "values": {"band_gap_eV": 5.36, "gap_type": "direct", "valence_top_at": "zone-boundary point k = (0.5, 0.5, 0)", "conduction_bottom_at": "zone-boundary point k = (0.5, 0.5, 0)", "least_direct_gap_eV": 5.36, "band_gap_with_spin_orbit_eV": 5.36, "sizes_of_the_largest_moments_within_atomic_spheres_μB": {"Mn": 2.53}}, "structure": {"cell": {"a": 7.472, "c": 7.243}, "sites": [["Ra", "3a", 0, 0, 0], ["Mn", "3b", 0, 0, 0.5], ["F", "18h", 0.1125, 0.8875, 0.6491]], "relaxed_in": "r²SCAN+U (U = 1.7 eV on Mn)", "starting_structure": "a guess, made by putting other elements into another crystal's structure, with its cell estimated from like compounds, by learned potentials and a fit to DFT's volumes"}, "ground_state": {"method": "r²SCAN+U", "program": "dft", "energy_above_hull_meV_per_atom": 0, "band_gap_eV": 3.73, "band_gap_with_spin_orbit_eV": 3.73, "magnetic_order": "ferromagnetic", "kind_of_order_is_decided_in_this_method": false}, "notes_on_the_results": {"notes": ["Both edges belong to the majority spin.", "The valence bands are as high at Γ, to within 0.01 eV.", "Spin–orbit coupling doesn't change the gap in r²SCAN+U on this structure, and so is taken not to change HSE06's.", "The remaining notes are on the crystal's structure and ground state.", "The magnetic order is undecided, since the lowest states are too close to rank with confidence.", "The gap depends on the order: in r²SCAN+U and on the same k-points, another state, with opposed spins and no net moment, has a gap that is 0.19 eV wider."]}, "run_times": {"this_property": ["HSE06 single point with band energies (8 atoms, 54 k-points, bands at 2 k-points, spin-polarised): 38 s on 16 vCPUs (Intel Xeon)."]}}